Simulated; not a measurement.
{"formula": "Cs3HgBr5", "space_group": "Pnma", "property": "surface energy and band edges", "of": {"face": "(0 1 1)", "termination": "Br, with Br at 0.22 Å and Hg at 1.59 Å beneath it as cut"}, "method": {"name": "r²SCAN+rVV10 on a slab, with HSE06 for the band edges that are marked so", "program": "dft", "known_error": "In our tests on ten faces, ionisation energies were on average 0.4 eV off in HSE06 and 0.8 in r²SCAN, and up to 1.1 and 1.7 too low (MgO), and seven faces' affinities 0.3 and 0.4 eV off on average, and up to 0.9 and 1.2; the surface energy is untested."}, "notes": ["The cut isn't flat, but goes round some atoms.", "The cut breaks 17.1 Cs–Br (3.47 to 4.09 Å) bonds per nm², for the two new faces together.", "The slab is bare and stoichiometric. A learned potential (PET-OMat) chose its cut and starting positions, from which r²SCAN+rVV10 relaxed it, with its middle held. A reconstruction may have been missed.", "The remaining notes are on the crystal's structure and ground state.", "The gap of a halide in r²SCAN+rVV10 is typically 25 to 35% too narrow, by our tests.", "With spin–orbit coupling a gap in r²SCAN+rVV10 is usually too narrow, so it needn't be nearer the real one than the gap without."], "caution": "The crystal's structure or ground state is in some doubt; see the notes after the results.", "structure": {"cell": {"a": 9.189, "b": 11.205, "c": 13.847}, "sites": [["Cs", "4c", 0.0756, 0.25, 0.0511], ["Cs", "8d", 0.0786, 0.0162, 0.3308], ["Hg", "4c", 0.1996, 0.25, 0.6113], ["Br", "4c", 0.1226, 0.25, 0.7939], ["Br", "4c", 0.321, 0.25, 0.2619], ["Br", "4c", 0.4557, 0.25, 0.9944], ["Br", "8d", 0.188, 0.545, 0.0641]], "relaxed_in": "r²SCAN+rVV10", "starting_structure": "a measured one from the Crystallography Open Database", "slab": {"atoms": 108, "thickness_A": 26.1, "surface_cell": {"a": 9.19, "b": 17.81, "gamma": 90.0}}}, "values": {"surface_energy_J_per_m2": 0.2, "ionisation_energy_eV": 6.75, "electron_affinity_eV": 3.9, "ionisation_energy_hse06_eV": 7.21, "electron_affinity_hse06_eV": 3.59, "gap_at_face_eV": 2.86, "tensile_surface_stress_averaged_over_directions_N_per_m": 0.1, "outer_atoms_move_out_from_slab_middle_A": {"Br": -0.43}}, "ground_state": {"method": "r²SCAN+rVV10", "program": "dft", "energy_above_hull_meV_per_atom": 0, "magnetic_order": "none"}, "notes_on_the_results": {"notes": ["The values leave out spin–orbit coupling, which takes the crystal's gap from 2.86 to 2.76 eV, and can move both band edges.", "Another cut of this face gives 0.24 J/m².", "The remaining notes are on the crystal's structure and ground state.", "The ground state's band edges weren't searched for again with spin–orbit coupling, so its gap with that may be too wide."]}, "run_times": {"this_property": ["The learned potential PET-OMat, first guess at the structure, which DFT may not use (36 atoms): 11 s on 4 vCPUs (AMD EPYC).", "The learned potential PET-OMat, screening and relaxations of candidate slabs, 4 runs: from 48 s (at most 128 atoms, 1 face) to 9.2 min (at most 128 atoms, 12 faces) on 16 vCPUs (AMD EPYC), summing to 21 min.", "r²SCAN+rVV10 relaxation in a fixed cell, 10 runs (cell with vacuum): from 40 s (36 atoms, 4 k-points, 6 steps) to 2.1 min (108 atoms, 2 k-points, 5 steps) on 16 vCPUs (Intel Xeon), summing to 13 min.", "r²SCAN+rVV10 single point, 18 runs: from 14 s (36 atoms, 18 k-points) to 3.3 min (108 atoms, 6 k-points, cell with vacuum) on 16 vCPUs (Intel Xeon), summing to 17 min.", "r²SCAN+rVV10 single point with band energies, 6 runs: from 22 s (36 atoms, 8 k-points, bands at 1 k-point) to 5.7 min (108 atoms, 6 k-points, bands at 12 k-points, cell with vacuum) on 16 vCPUs, summing to 19 min.", "HSE06 single point (36 atoms, 4 k-points): 30 s on 32 vCPUs (AMD EPYC).", "HSE06 single point, 5 runs (cell with vacuum): from 45 s (36 atoms, 2 k-points) to 6.8 min (72 atoms, 2 k-points) on 16 vCPUs (Intel Xeon), summing to 17 min.", "Together these used 23 vCPU-hours.", "These runs were for 5 cuts of its faces together."]}}